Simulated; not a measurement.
{"fragment": "CH4", "formula": "CH4", "covered_by": "CH3*, 8 in the cell, or 8.5 a nm²", "face": "NiAl(110)", "about": "Part of a network of reactions for the thermal atomic layer deposition of NiAl on itself. The slab was cut from the crystal at rev-vdW-DF2's lattice (a = 2.881 Å), and is 6.2 Å thick, with its lowest 50% of atoms held and Al and Ni outermost. In rev-vdW-DF2 it had the lowest surface energy of 8 endings of 5 low-index faces that aren't polar, each in its smallest cell, at chemical potentials midway between those of the film's equilibria with its two neighbouring solids. In rev-vdW-DF2's tests of this slab with Cl, CO and an adatom, a finer k-mesh than the energies' moved an energy of adsorption by up to 0.02 eV (1.2%), a wider cell (where the site was the same) by 0.01 eV (1.1%), and more held layers by 0.04 eV (2.9%), where the percentages are of those energies' mean size.", "method": "Plane-wave PAW DFT in our DFT code. rev-vdW-DF2 made the structures and vibrations, from starts that learned potentials proposed, and r²SCAN+rVV10, optB88-vdW and RPBE are single points on those structures. optB88-vdW is close kin to rev-vdW-DF2, so their agreement shows little. RPBE has no dispersion, so it binds large fragments too weakly, to the slab and to each other. A star marks what is adsorbed. Energies are electronic, with no zero-point energy unless they say so. PET-MAD ran with D3 dispersion. The slab is Al32Ni32, with its lowest 32 atoms held, in a cell of 0.94 nm² by 25 Å, with a dipole correction. Its k-mesh is 2×2 shifted for structures and 3×3 for energies, which are extrapolated from a Gaussian smearing of 0.2 eV. Each energy had a search for lower electronic states. rev-vdW-DF2's also tested for a magnet, and the other methods have spin only where it found one. In a bond or a structure the slab's atoms are marked (s) and the layer's (l), and z is from the slab's highest atom under the layer alone. Atoms count as bonded within 1.22 times the sum of their covalent radii plus 0.1 Å, and hollows of different stacking aren't told apart. Wavenumbers are with the slab held still, so by the reduced mass the stretch of a bond to one of its atoms is too low, by up to about half where that atom is much the lighter. The layer is held still too, so the stretch of a heavy atom's bond to one of its light atoms can be several times too low. The layer's copies are spectators, and whatever the equation names is added to them. Every structure has that same count, which stay whole on the slab but are arranged anew, and its energy is taken against the layer alone, as its own search arranged it, which needn't be the lowest way. What is added can squeeze the spectators into the rest of a small cell, which can cost more than on a wide face at this coverage. Only a metal atom that is added, bare or in a complex, may bond to spectators, and not if one of its ligands is their like. Any other bond to one counts as another species, and so as another step. Whether such a layer would form, or last at a process's temperature, isn't tested here.", "the_layer_alone_in_rev-vdW-DF2": {"copies_by_their_bonds": {"C to 1 Al and 2 Ni": 4, "C to 1 Al": 4}}, "known_errors": ["Against 9 binding energies of H, O and small molecules on Ru, Rh and Ir, derived from measurements, the mean absolute error was 0.33 eV (29% of the mean size) in rev-vdW-DF2, 0.49 (43%) in r²SCAN+rVV10, 0.33 (29%) in optB88-vdW and 0.29 (25%) in RPBE. In rev-vdW-DF2, all of them were too strong. RPBE's error is mostly that of NH₃ and two alkanes, which it binds too weakly or not at all. In rev-vdW-DF2, 7 differences between them of over 0.2 eV (0.61 on average) were 25% off, and 100% had the right sign. So rev-vdW-DF2 missed our pass mark (0.2 eV and 25%, with differences under 50% off and 85% right in sign). Trends between faces are barely tested. No measured case had a halogen, a precursor or a large ligand, or was on Mo or a compound.", "That check is of clean faces. Among spectators only two values were checked, water's binding among O on Ru and CO's barrier to burning among O on Rh (with 0.44 of a layer, against the measured 0.5), and the mean absolute error was 0.18 eV (20% of the mean size) in rev-vdW-DF2, 0.33 (37%) in r²SCAN+rVV10, 0.18 (21%) in optB88-vdW and 0.27 (30%) in RPBE. These are too few for a pass.", "A lower arrangement may exist. A fragment that is no step's reactant has seldom had such a start.", "Of 161 random states and tops on covered faces, a search twice as long from another seed found one lower by over 0.1 eV for 29 (18%), by 1.12 eV at most, and only a higher one for 25. It found one for 1 of the 2 that had none.", "In 14 random cases with no spin in the narrower cells, VASP's r²SCAN+rVV10 gave the saddles' heights over their two ends within 0.008 eV of this program's on average (1.0% of their mean size), and 0.04 eV at worst."], "search": "The learned potential PET-MAD relaxed 56 starts, and then 32 changes to the lowest. Another learned potential relaxed the lowest again. DFT relaxed 5 of the proposed structures.", "reaction": "CH4(g) → CH4*", "its_energy_eV": {"covered": {"rev-vdW-DF2": -0.13, "r²SCAN+rVV10": -0.14, "optB88-vdW": -0.18, "RPBE": 0.05, "range": "0.23 eV, 184% of their mean size (0.05 eV without RPBE)", "signs": "differ, but only by RPBE's"}, "clean": {"rev-vdW-DF2": -0.11, "r²SCAN+rVV10": -0.12, "optB88-vdW": -0.15, "RPBE": 0.05}}, "rise_from_the_clean_face_eV": {"rev-vdW-DF2": -0.02, "r²SCAN+rVV10": -0.02, "optB88-vdW": -0.04, "RPBE": 0.0, "range": "0.04 eV, of values near zero (0.02 eV without RPBE)", "signs": "too near zero to tell"}, "in_rev-vdW-DF2": {"bonded": "it lies clear of the slab", "bonded_on_the_clean_face": "no bond to the slab", "bonds_to_the_slab_Å": "none, and the nearest contact is 4.73 Å", "own_bonds_Å": {"C1–H2": 1.1, "C1–H3": 1.1, "C1–H4": 1.1, "C1–H5": 1.1}, "bader_charge_e": -0.01, "bader_charges_e": {"C1": -0.0, "H2": 0.0, "H3": 0.0, "H4": 0.0, "H5": -0.01}, "work_function_eV": {"the_layer_alone": 4.11, "with_it": 4.07}, "wavenumbers_cm-1": "17i 21 58 75 109 111 1287 1289 1292 1506 1508 2942 3046 3052 3059", "to_the_nearest_spectators_Å": ["H5–H(l) 2.73", "H5–H(l) 2.77", "H5–H(l) 2.77"], "structure_Å": "C1 0.00 0.00 4.83; H2 -0.08 0.06 5.92; H3 -0.07 -1.05 4.51; H4 0.97 0.41 4.51; H5 -0.81 0.58 4.37; H(l) -1.81 1.29 1.93; H(l) 0.15 2.35 2.47; H(l) -2.16 -0.92 2.47"}, "run_times": ["a search for a fragment's layers with the learned potential PET-MAD (128 atoms): 3,520 s on 16 vCPUs (AMD EPYC).", "anneals by molecular dynamics, and relaxations with a learned potential, and not DFT (96 atoms): 112 s on one shared H100.", "relaxations with a learned potential, and not DFT, 2 runs (96 to 101 atoms): 2 s each on one shared H100.", "rev-vdW-DF2 relaxation of a slab in our DFT code, 10 runs (96 to 101 atoms): 31 to 304 s each on 16 vCPUs (AMD EPYC, Intel Xeon).", "rev-vdW-DF2 single point on a slab in our DFT code, with a search for lower electronic states, 4 runs (96 to 101 atoms): 17 to 218 s each on 16 vCPUs (AMD EPYC).", "a search for a fragment's poses with the learned potential PET-MAD (69 atoms): 105 s on 16 vCPUs (AMD EPYC).", "a search for a fragment's poses among spectators with the learned potential PET-MAD (101 atoms): 348 s on 16 vCPUs (Intel Xeon).", "r²SCAN+rVV10 single point on a slab in our DFT code, with a search for lower electronic states, 2 runs (96 to 101 atoms): 90 to 136 s each on 16 vCPUs (AMD EPYC, Intel Xeon).", "optB88-vdW single point on a slab in our DFT code, with a search for lower electronic states, 2 runs (96 to 101 atoms): 28 to 108 s each on 16 vCPUs (AMD EPYC, Intel Xeon).", "RPBE single point on a slab in our DFT code, with a search for lower electronic states, 2 runs (96 to 101 atoms): 21 s each on 16 vCPUs (AMD EPYC, Intel Xeon).", "rev-vdW-DF2 force constants of an adsorbate by finite differences in our DFT code (101 atoms): 305 s on 16 vCPUs (AMD EPYC)."]}